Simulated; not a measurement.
{"formula": "Y2Ga3", "space_group": "Fdd2", "property": "Bader charges", "method": {"name": "r²SCAN, with Bader's analysis of the density", "program": "our DFT code", "known_error": "In our tests on over 100 crystals, our DFT code's and VASP's mean charges of an element differed by 0.01 e in the median, and by about 0.3 e at most, in perchlorates, where our DFT code's match a calculation with all the electrons."}, "notes": ["Sites are numbered by element in the order of the structure's list, and are given only where an element's atoms differ by 0.05 e or more.", "A Bader charge is not an oxidation state: in a salt it's usually smaller, and in an alloy it also counts how the atoms share the space.", "Our own script averages the atoms' charges, and gives any maximum of the density on a bond between two like atoms of a non-metal or metalloid to those atoms.", "Electrons between the atoms, as in an electride, count as an atom's unless the density has a maximum there."], "structure": {"cell": {"a": 10.06, "b": 14.706, "c": 5.778}, "sites": [["Y", "16b", 0.0789, 0.1985, 0], ["Ga", "8a", 0, 0, 0.1799], ["Ga", "16b", 0.0708, 0.1205, 0.5029]], "relaxed_in": "r²SCAN", "starting_structure": "a calculated one from the Alexandria database"}, "values": {"mean_charges_e": {"Y": 1.52, "Ga": -1.02}, "charges_of_unlike_sites_e": {"Ga1": -0.81, "Ga2": -1.12}, "mean_basin_volumes_Å3": {"Y": 17.1, "Ga": 24.2}}, "ground_state": {"method": "r²SCAN", "program": "our DFT code", "energy_above_hull_meV_per_atom": 66, "magnetic_order": "none"}, "notes_on_the_results": {"notes": ["The remaining notes are on the crystal's structure and ground state.", "Another structure of this formula, one from Alexandria in space group Cmcm, lies 66 meV per atom below the crystal."]}, "run_times": {"this_property": ["Our DFT code, r²SCAN single point with Bader charges (10 atoms, 480 k-points): 42 s on 4 vCPUs (AMD EPYC)."]}}